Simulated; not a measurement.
{"formula": "Cu2NiO4", "space_group": "C2/m", "property": "effective masses", "method": {"name": "r²SCAN+U without spin–orbit coupling or phonons, as the bare bands' conductivity masses, averaged over each edge's carriers at 300 K", "program": "The DFT code and BoltzTraP2 26.3.1"}, "notes": ["A carrier's mass is the harmonic mean over directions.", "The distance to the next band is the least at one k-point, among the states within 0.1 eV of the edge.", "The moments are held in their order, which a real crystal may have lost at 300 K. Another order, even of nearly the same energy, can halve or double a heavy mass.", "These masses can depend strongly on the U, and with the same U two codes differed by a quarter in one of our tests. Real carriers in such a crystal may hop as small polarons, which are left out.", "The remaining notes are on the crystal's structure and ground state.", "r²SCAN binds monovalent Cu in oxides too weakly against divalent Cu and the metal, by about 0.1 eV for each Cu atom in our test against measurement. So it makes Cu₂O unstable against CuO and Cu, though the real one is stable.", "In our tests on oxides of divalent Mn or Ni, the gap in r²SCAN with a U was mostly too narrow, by up to 1.8 eV.", "r²SCAN+U can choose the wrong magnetic order, or give one to a crystal that really has none.", "With a U, an order of the d orbitals can distort a crystal far more than it really does."], "caution": "Some of these results are doubtful; see the notes after them.", "structure": {"cell": {"a": 11.496, "b": 5.357, "c": 5.414, "beta": 114.32}, "sites": [["Cu", "2a", 0, 0, 0], ["Cu", "2c", 0, 0, 0.5], ["Cu", "4e", 0.25, 0.25, 0], ["Ni", "4i", 0.3763, 0, 0.608], ["O", "4i", 0.2475, 0, 0.2261], ["O", "4i", 0.2575, 0, 0.7773], ["O", "8j", 0.0006, 0.2315, 0.7498]], "relaxed_in": "r²SCAN+U (U = 2.4 eV on Ni)", "starting_structure": "a calculated one from the Alexandria database"}, "values": {"electron_mass_mₑ": 1.6, "electron_masses_by_direction_mₑ": {"along b": 1.0, "along c": 1.2, "normal to the bc plane": 15}, "electron_density_of_states_mass_mₑ": 4.2, "effective_density_of_conduction_states_at_300_K_per_cm3": 2.2e+20, "distance_to_the_next_conduction_band_of_its_spin_eV": 0.01, "hole_mass_mₑ": 3.1, "hole_masses_by_direction_mₑ": {"along b": 2.3, "at 30° from the normal to the ab plane": 2.5, "at 10° from [10−1]": 8.3}, "hole_density_of_states_mass_mₑ": 4.2, "effective_density_of_valence_states_at_300_K_per_cm3": 2.2e+20, "distance_to_the_next_valence_band_of_its_spin_eV": 0.08}, "ground_state": {"method": "r²SCAN+U", "program": "dft", "energy_above_hull_meV_per_atom": 98, "magnetic_order": "antiferromagnetic"}, "notes_on_the_results": {"notes": ["The gap of these bands, 0.42 eV, is well under HSE06's, 1.59, but HSE06 can overstate the gaps of such compounds, so either may be the nearer.", "The real crystal may be a metal, without these band edges.", "The magnetic cell is twice as large as the crystal's primitive cell. That folds the bands, so the next band can be the same one, brought from another wavevector.", "The remaining notes are on the crystal's structure and ground state.", "The crystal's relaxation began in space group I4_1/amd with 14 atoms in the primitive cell, and didn't keep that symmetry.", "Another structure of this formula, one from the Materials Project in space group C2/c, lies 22 meV per atom below the crystal."], "on_the_method": {"known_error": "We have no test on magnets or on bands as narrow as its holes', whose masses depend strongly on the functional and the U, and whose real carriers often hop as small polarons."}}, "run_times": {"this_property": ["r²SCAN+U single point with band energies, 9 runs (28 atoms, 128 k-points, spin-polarised): from 27 s (bands at 1 k-point) to 1.9 min (bands at 263 k-points) on 16 vCPUs (AMD EPYC), summing to 10 min.", "BoltzTraP2, band interpolation and Boltzmann transport (28 atoms, 24 bands, 576 irreducible k-points): 11 s on 4 vCPUs (AMD EPYC).", "Together these used 2.8 vCPU-hours."]}}